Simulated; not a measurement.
{"formula": "Hf7Co2As2", "space_group": "Imm2", "property": "optical response and colour of a metal", "method": {"name": "r²SCAN", "program": "dft", "known_error": "In our tests on 21 metals, its reflectance near 633 nm missed the measured one by 4 percentage points in the median, but by 19 to 28 in copper, TiN and AuAl₂, and in an earlier test by 38 in VN."}, "notes": ["The spectrum is that of independent particles, without local fields or spin–orbit coupling. The free electrons' damping isn't calculated, but taken as 0.1 eV. The transitions between bands are smeared by 0.1 eV, and their lifetimes, which would smooth peaks and dips, are left out.", "A reflectance is a flat surface's at normal incidence, and the colour is that of its mirror reflection in daylight. They and ε are means over polarisations. The film is free-standing and has that mean ε, and the sunlight is AM1.5G. The sphere is far smaller than the wavelength, and a value for a range is a mean over photon energy.", "The lowest plasmon is taken as the first energy at which ε₁ rises through zero with an ε₂ under 2, or under 5 if that zero is sharp. The strongest peak of energy loss can lie far higher. Over 8 eV ε₁ often grazes zero, so the plasmon can be many eV wide, and another zero could have counted. Its energy hasn't been tested against measurement.", "The remaining notes are on the crystal's structure and ground state.", "r²SCAN puts the magnetic metals Cr, Fe and Co too low in energy beside many of their compounds, so one that has been made can seem unstable, most of all where that element is among its competing phases."], "values": {"unscreened_plasma_energy_of_free_electrons_eV": 3.03, "least_unscreened_plasma_energy_over_polarisations_eV": 1.24, "polarisation_of_plasmon_and_onset": "along a", "lowest_plasmon_eV": 18.75, "interband_onset_eV": null, "reflectance_percent": {"450 nm": 48, "550 nm": 49, "633 nm": 48, "650 nm": 48}, "permittivity_at_633_nm": {"ε1": 5.9, "ε2": 18}, "interband_ε2": {"0.5 eV": 52, "0.75 eV": 27, "1 eV": 31, "1.25 eV": 26, "1.5 eV": 22, "2 eV": 19, "3 eV": 15, "5 eV": 9.7}, "colour_CIELAB": {"L*": 75, "a*": 0, "b*": 2, "C*": 2}, "sunlight_absorbed_by_an_opaque_piece_percent": 47, "daylight_through_a_10_nm_film_percent": 25, "width_of_hyperbolic_range_eV": 0.0, "absorption_of_a_small_sphere_in_water_um2_per_um3": {"400 to 700 nm": 13, "700 to 1350 nm": 5.2}, "mean_interband_ε2_from_800_to_2500_nm": 29}, "structure": {"cell": {"a": 3.508, "b": 13.734, "c": 8.587}, "sites": [["Hf", "2a", 0, 0, 0], ["Hf", "4d", 0, 0.1256, 0.4123], ["Hf", "4d", 0, 0.3168, 0.622], ["Hf", "4d", 0, 0.3588, 0.2613], ["Co", "4d", 0, 0.2384, 0.9298], ["As", "2a", 0, 0, 0.6621], ["As", "2b", 0, 0.5, 0.7556]], "relaxed_in": "r²SCAN", "starting_structure": "a calculated one from the Alexandria database"}, "ground_state": {"method": "r²SCAN", "program": "dft", "energy_above_hull_meV_per_atom": 46, "magnetic_order": "none"}, "notes_on_the_results": {"notes": ["The free electrons' plasma energy is 3.03 eV (4.9 along a, 1.2 along b and 1.5 along c). The plasmon is given for light polarised along a, where the crystal conducts best. That polarisation's ε₁ first rises through zero at 1.07 eV, but with an ε₂ of 26 that is too damped to count as a plasmon. The lowest zero that is sharp, or has little loss, is the plasmon at 18.75 eV.", "For light polarised along a, the ε₂ of the transitions between bands is already over 1 at 0.3 eV, the lowest energy that is looked at, so no onset is given. A clear window, in which it stays under 1 just above the plasmon, is looked for only where the plasmon lies under 5 eV.", "At 633 nm, depending on the polarisation, it reflects 50% along a, 48% along b and 47% along c, a contrast of 4 points by the unrounded values.", "The absorption of a small sphere of it in water has no strong, clear peak between 0.5 and 5 eV, but rises to 45 μm² per μm³ by 5 eV. The sphere's plasmon needs ε₁ near −3.5 and a small ε₂.", "From 0.3 eV, the lowest energy that is looked at, to 1.07 eV, ε₁ is negative for one polarisation and positive for another, and that is the widest of several such stretches. But to count as hyperbolic it has to be larger in size than ε₂ in both, and no such range is 0.05 eV wide. Within that stretch it comes nearest at 0.30 eV, where ε is −192 + 111i along a, 36 + 72i along b and 49 + 69i along c."]}, "run_times": {"this_property": ["r²SCAN single point with independent-particle optics (11 atoms, 288 k-points, 72-point k-mesh for the optics, 232 bands, k·p interpolation between the k-points): 4.8 min on 4 vCPUs (Intel Xeon)."]}}